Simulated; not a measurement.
{"formula": "NiAu3Sn6", "space_group": "P2_1/c", "property": "electric field gradients and quadrupole couplings", "method": {"name": "r²SCAN", "program": "our DFT code", "known_error": "These runs use's own PAW data, which differ from the ground state's."}, "notes": ["The gradients are for atoms at rest. Vzz is the tensor's principal value of largest size. A coupling is the size of eQVzz/h, for the isotope's tabulated quadrupole moment Q (Stone, IAEA, INDC(NDS)-0833, 2021). A site's number counts its element's sites in the structure's order.", "Spin–orbit coupling is left out, which can move the gradients at and beside Au and Sn. In our tests it moved some heavy elements' by next to nothing, and Bi's in Bi₂Se₃ by over half.", "The remaining notes are on the crystal's structure and ground state.", "r²SCAN puts grey tin, the reference for Sn, about 0.1 eV per atom too far below white tin, the metal (against the real difference in Mehl et al., arXiv:2010.07168). So a metal's formation energy can be about 0.1 eV too high for each Sn atom, as our fit to measured intermetallics also finds, with a wide scatter. That changes its energy above the hull only where elemental Sn is a competing phase."], "caution": "Some of these results are doubtful; see the notes after them.", "structure": {"cell": {"a": 7.132, "b": 6.531, "c": 11.731, "beta": 124.85}, "sites": [["Ni", "2a", 0, 0, 0], ["Au", "2d", 0.5, 0, 0.5], ["Au", "4e", 0.1948, 0.1756, 0.7137], ["Sn", "4e", 0.0875, 0.1684, 0.42], ["Sn", "4e", 0.243, 0.6316, 0.4081], ["Sn", "4e", 0.3919, 0.5559, 0.7328]], "relaxed_in": "r²SCAN", "starting_structure": "a calculated one from the Alexandria database"}, "values": {"sites": {"Ni": {"Vzz_1e21_V_per_m2": -1.72, "asymmetry": 0.8, "isotope": "61Ni", "quadrupole_coupling_size_MHz": 6.76, "highest_NQR_line_MHz": 3.72}, "Au1": {"Vzz_1e21_V_per_m2": 14.5, "asymmetry": 0.37, "Vzz_axis": "at 75° to its shortest bond (to Sn)", "isotope": "197Au", "quadrupole_coupling_size_MHz": 192, "highest_NQR_line_MHz": 98.2}, "Au2": {"Vzz_1e21_V_per_m2": 12.0, "asymmetry": 0.21, "Vzz_axis": "at 86° to its shortest bond (to Sn)", "isotope": "197Au", "quadrupole_coupling_size_MHz": 159, "highest_NQR_line_MHz": 80.0}, "Sn1": {"Vzz_1e21_V_per_m2": -16.6, "asymmetry": 0.53}, "Sn2": {"Vzz_1e21_V_per_m2": -10.2, "asymmetry": 0.23}, "Sn3": {"Vzz_1e21_V_per_m2": 18.6, "asymmetry": 0.73}}}, "ground_state": {"method": "r²SCAN", "program": "our DFT code", "energy_above_hull_meV_per_atom": 62, "magnetic_order": "none"}, "notes_on_the_results": {"notes": ["By Löwdin's projections in our DFT code, Au1's d orbitals hold 9.59 electrons, and dxy + dx²−y² − (dxz + dyz)/2 − dz² is −0.05, with z along the axis of Vzz; Au2's d orbitals hold 9.61 electrons, and dxy + dx²−y² − (dxz + dyz)/2 − dz² is −0.05, with z along the axis of Vzz. These counts move charge from anions to cations, so they compare only between sites with like neighbours, and to about 0.03 electron. A positive imbalance makes Vzz more positive, but uneven p orbitals, which aren't counted, often outweigh it.", "The gradient at Au1 and Au2 is less sure than the known error says. Those of linear gold(I) were 11 to 38% too small, and those of square-planar gold(III) up to 1.9 mm/s off, most of all where the measured one is near zero.", "The gradient at Ni is less sure than the known error says. In our repeats of gradients over 0.3 × 10²¹ V/m² that passed our other checks, our DFT code's and VASP's sizes differed by over a quarter at 17 of 48 sites of Ni, against 4% of the sites of most other elements.", "At Ni, Sn1, Sn2 and Sn3, a coarser mesh of k-points may change the gradient by up to a quarter, or by 0.04 × 10²¹ V/m² where it is small."]}, "run_times": {"this_property": ["Our DFT code, r²SCAN single point with electric field gradients (20 atoms, 420 k-points): 64 s on 16 vCPUs (Intel Xeon).", "Our DFT code, r²SCAN single point with electric field gradients on a coarser k-mesh as a check (20 atoms, 200 k-points): 4.6 min on 4 vCPUs (Intel Xeon).", "Our DFT code, r²SCAN single point (20 atoms, 200 k-points): 70 s on 16 vCPUs (Intel Xeon).", "Together these used 54 vCPU-minutes."]}}